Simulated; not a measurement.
{"formula": "La2AlSi3", "space_group": "Imm2", "property": "relaxed structure and formation energy", "method": {"name": "r²SCAN", "program": "dft", "known_error": "On alloys and other crystals with few anions or none in our tests, it missed measured formation enthalpies by 0.05 eV per atom and volumes by 1.5% on average. Its competing phases and elements may have used one too. Put on one zero, their energies agreed within 0.13 meV per atom in nine of ten, but about one magnetic run in fifty ended in another state."}, "notes": ["A learned potential took the relaxation's first steps, and DFT finished it. No distortion of lower symmetry was looked for, except any that an order of spins or orbitals brings, so the crystal may be unstable against one.", "The hull is built from a list of measured and predicted phases of these elements, in the same method. Most of those were relaxed by a learned potential and then loosely by DFT, which in a few left the potential's cell as it was.", "The states at the Fermi level are averaged over about 0.1 eV.", "A label such as La1 counts that element's sites, in the structure's order.", "The formation energy is relative to double hcp La, fcc Al and diamond Si.", "Our list of phases has no other structure of this formula, so none was compared."], "structure": {"cell": {"a": 4.357, "b": 4.364, "c": 14.148}, "sites": [["La", "2a", 0, 0, 0], ["La", "2b", 0, 0.5, 0.2414], ["Al", "2a", 0, 0, 0.4118], ["Si", "2a", 0, 0, 0.5835], ["Si", "2b", 0, 0.5, 0.6605], ["Si", "2b", 0, 0.5, 0.8268]], "relaxed_in": "r²SCAN", "before_relaxation": {"source": "a calculated one from the Alexandria database", "space_group": "Imm2", "cell": {"a": 4.338, "b": 4.342, "c": 14.205}, "sites": [["La", "2a", 0, 0, 0], ["La", "2b", 0, 0.5, 0.2405], ["Al", "2a", 0, 0, 0.4114], ["Si", "2a", 0, 0, 0.5827], ["Si", "2b", 0, 0.5, 0.6599], ["Si", "2b", 0, 0.5, 0.8261]]}}, "values": {"formation_energy_eV_per_atom": -0.723, "energy_above_hull_meV_per_atom": 2, "cohesive_energy_eV_per_atom": 4.97, "band_gap_eV": 0.0, "states_at_fermi_level_per_eV_per_atom": 0.33, "unenhanced_sommerfeld_coefficient_mJ_per_K2_per_mol_of_atoms": 0.78, "density_g_per_cm3": 4.8, "volume_Å3_per_atom": 22.41, "magnetic_order": "none", "dimensions_of_bonding": 3, "is_polar": true, "nearest_neighbours_Å": {"Si–Si": 2.35, "Al–Si": 2.43, "La–Si": 3.12}, "neighbours": {"La1": "8 Si (2 at 3.15, 2 at 3.28 and 4 at 3.30 Å) and 4 Al at 3.33 Å", "La2": "10 Si (2 at 3.12, 4 at 3.29 and 4 at 3.31 Å) and 2 Al at 3.25 Å", "Al": "3 Si (1 at 2.43 and 2 at 2.49 Å) and 6 La (2 at 3.25 and 4 at 3.33 Å)", "Si1": "1 Al at 2.43 Å, 2 Si at 2.44 Å and 6 La (2 at 3.12 and 4 at 3.30 Å)", "Si2": "3 Si (1 at 2.35 and 2 at 2.44 Å) and 6 La (2 at 3.15 and 4 at 3.29 Å)", "Si3": "1 Si at 2.35 Å, 2 Al at 2.49 Å and 6 La (2 at 3.28 and 4 at 3.31 Å)"}, "lowest_mixture_of_other_formulas": [{"formula": "LaSi2", "space_group": "I4_1/amd", "share_of_atoms": 0.5, "formation_energy_eV_per_atom": -0.705, "structure_is_from": "the Materials Project"}, {"formula": "LaAlSi", "space_group": "I4_1md", "share_of_atoms": 0.5, "formation_energy_eV_per_atom": -0.745, "structure_is_from": "the Materials Project"}], "energy_above_that_mixture_meV_per_atom": 2}, "notes_on_the_results": {"notes": ["The relaxed crystal is itself among the listed phases, one from Alexandria.", "No lower state came from starting with parallel spins."]}, "run_times": {"relaxation_and_ground_state": ["The learned potential PET-MAD, first guess at the structure, which DFT may not use (6 atoms): 13 s on 4 vCPUs (Intel Xeon).", "r²SCAN single point, 5 runs (6 atoms): from 9 s (240 k-points, light settings) to 24 s (720 k-points) on 4 vCPUs (AMD EPYC), summing to 84 s.", "r²SCAN relaxation (6 atoms, 288 k-points, 6 steps): 28 s on 4 vCPUs (AMD EPYC).", "r²SCAN relaxation (6 atoms, 720 k-points, 4 steps): 16 s on 16 vCPUs (AMD EPYC).", "r²SCAN single point with band energies (6 atoms, 336 k-points, bands at 296 k-points): 13 s on 16 vCPUs (AMD EPYC).", "Together these used 16 vCPU-minutes."]}}